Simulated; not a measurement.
{"formula": "CsHS3", "space_group": "P2_1", "property": "Bader charges", "method": {"name": "r²SCAN+rVV10, with Bader's analysis of the density", "program": "our DFT code", "known_error": "In our tests on over 100 crystals, our DFT code's and VASP's mean charges of an element differed by 0.01 e in the median, and by about 0.3 e at most, in perchlorates, where our DFT code's match a calculation with all the electrons."}, "notes": ["Sites are numbered by element in the order of the structure's list, and are given only where an element's atoms differ by 0.05 e or more.", "A Bader charge is not an oxidation state: in a salt it's usually smaller, and in an alloy it also counts how the atoms share the space.", "Our own script averages the atoms' charges, and gives any maximum of the density on a bond between two like atoms of a non-metal or metalloid to those atoms.", "The remaining notes are on the crystal's structure and ground state.", "The gap in r²SCAN+rVV10 is typically 20 to 30% too narrow, by our tests."], "caution": "The crystal's structure or ground state is in some doubt; see the notes after the results.", "values": {"mean_charges_e": {"Cs": 0.82, "H": 0.12, "S": -0.32}, "charges_of_unlike_sites_e": {"S1": -0.13, "S2": -0.26, "S3": -0.56}, "mean_basin_volumes_Å3": {"Cs": 37.1, "H": 4.7, "S": 30.1}}, "structure": {"cell": {"a": 4.771, "b": 8.258, "c": 7.565, "beta": 116.6}, "sites": [["Cs", "2a", 0.1551, 0, 0.2111], ["H", "2a", 0.3652, 0.4807, 0.2272], ["S", "2a", 0.0102, 0.8766, 0.6264], ["S", "2a", 0.205, 0.5713, 0.3101], ["S", "2a", 0.4025, 0.808, 0.8748]], "relaxed_in": "r²SCAN+rVV10", "starting_structure": "a calculated one from the Alexandria database"}, "ground_state": {"method": "r²SCAN+rVV10", "program": "our DFT code", "energy_above_hull_meV_per_atom": 29, "magnetic_order": "none"}, "notes_on_the_results": {"notes": ["The remaining notes are on the crystal's structure and ground state.", "The crystal's relaxation moved far from the starting structure."]}, "run_times": {"this_property": ["Our DFT code, r²SCAN+rVV10 single point with Bader charges (10 atoms, 144 k-points): 9 s on 16 vCPUs (Intel Xeon)."]}}